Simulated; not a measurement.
{"formula": "Rb3VF6", "space_group": "C2/m", "property": "magnetic ordering temperature, exchange couplings and magnons", "method": {"name": "r²SCAN+U (U = 1 eV on V) fit to collinear orders' energies, with a classical Monte Carlo", "program": "The DFT code and UppASD 6.0.2", "known_error": "On oxides and fluorides with a U it was mostly too low, and came within a quarter of the measured ordering temperature for 7 of 9 in our first test but only 1 of 11 in a second, where it gave 0.1 to 2 times the measured one, and it was far too high for a ferromagnetic iodide."}, "notes": ["These values belong to the calculated collinear order, which may well not be the real one, and another order would have others.", "The couplings are from the energies of collinear orders, with the relaxed crystal held. 18 runs were made, in cells of up to 40 atoms. The k-meshes have 12 to 30 points.", "The model leaves out anisotropy, which can hold a collinear order against a small gain.", "The Curie–Weiss temperature is much rougher than an ordering temperature, and can have the wrong sign where couplings compete.", "A coupling's neighbours are the number of such pairs that an atom of its first site has, on average.", "With the same couplings, quantum spins S would have mean-field and Curie–Weiss temperatures (S + 1)/S times as large as these classical ones.", "With a U the couplings and magnons may still be too strong. Classical spins order too low, which can hide that in the temperature.", "The remaining notes are on the crystal's structure and ground state.", "In our tests on five chlorides and bromides, the gap in r²SCAN with a U was up to 1.5 eV too narrow. We have tested no fluoride, whose gap may be several eV too narrow.", "r²SCAN+U can choose the wrong magnetic order, or give one to a crystal that really has none.", "With a U, an order of the d orbitals can distort a crystal far more than it really does."], "caution": "Some of these results are doubtful; see the notes after them.", "structure": {"cell": {"a": 10.83, "b": 6.266, "c": 6.544, "beta": 123.47}, "sites": [["Rb", "2a", 0, 0, 0], ["Rb", "4i", 0.2405, 0, 0.732], ["V", "2d", 0, 0.5, 0.5], ["F", "4i", 0.2973, 0, 0.2128], ["F", "8j", 0.0514, 0.2805, 0.3477]], "relaxed_in": "r²SCAN+U (U = 1 eV on V)", "starting_structure": "a calculated one from the Materials Cloud three-dimensional crystals database, as copied in the data set Massive Atomic Diversity"}, "values": {"curie_temperature_K": null, "mean_field_temperature_K": null, "curie_weiss_temperature_K": -0.009, "model_keeps_the_order": false, "magnon_bandwidth_meV": null, "mean_spins_with_what_they_induce_μB": {"V": 2.0}, "chief_couplings": [{"pair": "V–V", "distance_Å": 6.26, "neighbours": 6, "J_meV": 0.0}, {"pair": "V–V", "distance_Å": 6.55, "neighbours": 4, "J_meV": 0.0}, {"pair": "V–V", "distance_Å": 9.06, "neighbours": 4, "J_meV": 0.0}]}, "ground_state": {"method": "r²SCAN+U", "program": "dft", "energy_above_hull_meV_per_atom": 0, "magnetic_order": "ferromagnetic", "kind_of_order_is_decided_in_this_method": false}, "notes_on_the_results": {"notes": ["They are fitted to E = −Σ J e·e over pairs of unit vectors, so a positive J favours parallel spins. There are 6 couplings, out to 9.1 Å, which take in those of longer bonds. Of the couplings, 2 are too small to tell from none, and taken as none. The fit misses the energies by 0.00 meV per spin, where those energies span 0.04 meV per spin.", "All of one atom's couplings add up to: V 0.00 meV.", "Cooled in UppASD, the model ends in a spiral with a period of about 15 Å, 0.01 meV per spin below this order. In that state the V–V pairs at 6.26 Å that are parallel in this order have a mean cosine of −0.15, and the V–V pairs at 6.55 Å that are parallel in this order have a mean cosine of +0.22.", "In a classical Monte Carlo (UppASD) the cooled state orders at 0.04 K, against 0.10 K in mean field. Since that state isn't the collinear order that was calculated, neither of its temperatures is given as a value.", "The remaining notes are on the crystal's structure and ground state.", "The crystal's relaxation moved far from the starting structure.", "The crystal's relaxation began in space group Fm-3m with 10 atoms in the primitive cell, and didn't keep that symmetry.", "The magnetic order is undecided, since the lowest states are too close to rank with confidence."]}, "run_times": {"this_property": ["r²SCAN+U single point, 6 runs (20 atoms, spin-polarised): from 18 s (24 k-points) to 24 s (30 k-points) on 4 vCPUs (AMD EPYC), summing to 2.1 min.", "r²SCAN+U single point, 12 runs (spin-polarised): from 7 s (20 atoms, 24 k-points) to 19 s (40 atoms, 18 k-points) on 16 vCPUs (AMD EPYC), summing to 2.8 min.", "UppASD, classical Heisenberg Monte Carlo temperature scan with the model's ground state (1 spin and 7 couplings per cell, supercells of some thousands of spins): 29 s on 16 vCPUs (AMD EPYC).", "Together these used 60 vCPU-minutes."]}}